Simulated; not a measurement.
{"step": "Al(C2H5)(CH3O)* → Al(C2H5)* + CH3O*", "face": "Al₃Ta(110)", "about": "Part of a network of reactions for the thermal atomic layer deposition of Al3Ta on itself. The slab was cut from the crystal at rev-vdW-DF2's lattice (a = 3.846, c = 8.550 Å), and is 8.1 Å thick, with its lowest 57% of atoms held and Al outermost. In rev-vdW-DF2 it had the lowest surface energy of 23 endings of 9 low-index faces that aren't polar, each in its smallest cell, at chemical potentials midway between those of the film's equilibria with its two neighbouring solids. In rev-vdW-DF2's tests of this slab with Cl, CO and an adatom, a finer k-mesh than the energies' moved an energy of adsorption by up to 0.01 eV (0.7%), a wider cell (where the site was the same) by 0.01 eV (0.6%), and more held layers by 0.04 eV (2.3%), where the percentages are of those energies' mean size.", "method": "Plane-wave PAW DFT in our DFT code. rev-vdW-DF2 made the structures and vibrations, from starts that learned potentials proposed, and r²SCAN+rVV10, optB88-vdW and RPBE are single points on those structures. optB88-vdW is close kin to rev-vdW-DF2, so their agreement shows little, and RPBE has no dispersion, so it binds large fragments too weakly. A star marks what is adsorbed. Each fragment is alone in its cell on a clean face, where a film that grows is crowded and rough. Energies are electronic, with no zero-point energy unless they say so. The slab is Al66Ta18, with its lowest 48 atoms held, in a cell of 1.40 nm² by 27.5 Å, with a dipole correction. Its k-mesh is 2×2 shifted for structures and 3×3 for energies, which are extrapolated from a Gaussian smearing of 0.2 eV. Each energy had a search for lower electronic states. rev-vdW-DF2's also tested for a magnet, and the other methods have spin only where it found one. Wavenumbers are with the slab held still, so by the reduced mass the stretch of a bond to one of its atoms is too low, by up to about half where that atom is much the lighter. Reactants and products are each at their lowest found, and apart, from runs that aren't among those timed here. Atoms count as bonded within 1.22 times the sum of their covalent radii plus 0.1 Å, and hollows of different stacking aren't told apart.", "search": "The learned potential PET-MAD began 18 scans and 40 guesses with the bonds half made, and refined the lowest, which it also tried at 24 other places. Another learned potential climbed from 32 copies of the lowest tops. DFT tried 4 of the lowest paths, and a lower one may exist. Moves between sites and conformers are taken to be faster than the step. One calculator jumped between all these structures, which is the likely cause of any warning on its trajectory's energy.", "known_errors": ["Against 15 barriers of small molecules on Ru, Rh, Ir and NiAl, derived from measurements (three are those of functionals that match molecular beams, one of them RPBE), the mean absolute error was 0.41 eV (46% of the mean size) in rev-vdW-DF2, 0.50 (55%) in r²SCAN+rVV10, 0.35 (39%) in optB88-vdW and 0.16 (18%) in RPBE. On average rev-vdW-DF2 put the 7 from the gas 0.56 eV (77%) too low, the 5 splittings on the surface 0.29 eV (31%) too low and the 3 recombinations 0.28 eV (22%) too high. In rev-vdW-DF2, 29 differences between them of over 0.2 eV (0.87 on average) were 58% off, and 86% had the right sign. So rev-vdW-DF2 missed our pass mark (0.2 eV and 25%, with differences under 50% off and 85% right in sign). RPBE met it. Trends between faces are barely tested. No measured case had a halogen, a precursor or a large ligand, or was on Mo or a silicide.", "In all 26 whole reactions that were checked against tabulated enthalpies (of metal halides, carbonyls and RuO₄), all four methods put the way from the gaseous precursor to the film too far uphill, by a mean 1.6 to 1.9 eV a molecule (47% to 57% of the mean size). Their spread doesn't show this error, and how it's shared among the steps is unknown.", "A random 162 steps were searched again on PET-MAD alone, about three times as hard and from another seed. In rev-vdW-DF2 its top was over 0.1 eV lower (about 14% of a typical barrier) in 24, and that much higher in 11. Only 10 of the lower ones were converged saddles that lead to the products, and those were at most 0.5 eV lower.", "As a test of the program alone, VASP made r²SCAN+rVV10 single points on the same structures for 1099 steps of smaller fragments without spin. Its barriers differed from our DFT code's by a mean 0.004 eV (0.6% of their mean size), and by at most 0.03."], "outcome": "The top is a saddle that was converged on DFT's forces, with a negative curvature along its mode. DFT relaxations from its two sides gave the structures before and after it. Those could stop at 0.05 eV/Å, so either may be a shelf and no true minimum.", "top_above_the_reactants_eV": {"rev-vdW-DF2": 0.58, "r²SCAN+rVV10": 0.62, "optB88-vdW": 0.6, "RPBE": 0.6, "range": "0.04 eV, 7% of their mean size (0.04 eV without RPBE)"}, "reaction_energy_eV": {"rev-vdW-DF2": 0.62, "r²SCAN+rVV10": 0.69, "optB88-vdW": 0.64, "RPBE": 0.58, "range": "0.11 eV, 17% of their mean size (0.07 eV without RPBE)", "signs": "agree"}, "rates": {"about": "By transition-state theory, at kT/h over the highest in free energy of the top and the two sides, with no tunnelling, diffusion or count of equivalent paths. Where two fragments meet, a constant is per site, and is to be multiplied by both coverages. The adsorbate's atoms vibrate harmonically on a rigid slab, with imaginary modes and those under 50 cm⁻¹ raised to that, which understates the entropy of what is loosely bound.", "°C": [200, 300, 400], "forward": {"rev-vdW-DF2_zero_point_change_to_the_top_eV": -0.02, "rev-vdW-DF2_prefactor_over_the_top_at_300_°C_per_s": "1.7e+12", "log10_rate_constant_per_s": {"rev-vdW-DF2": [6.2, 7.3, 8.0], "r²SCAN+rVV10": [5.9, 7.0, 7.8], "optB88-vdW": [6.0, 7.1, 7.9], "RPBE": [6.1, 7.2, 7.9], "range": [0.3, 0.3, 0.2], "range_without_RPBE": [0.3, 0.3, 0.2]}}, "backward": {"rev-vdW-DF2_zero_point_change_to_the_top_eV": 0.0, "rev-vdW-DF2_prefactor_over_the_top_at_300_°C_per_s": "1.3e+12", "log10_rate_constant_per_s": {"rev-vdW-DF2": [12.5, 12.5, 12.4], "r²SCAN+rVV10": [13.0, 12.8, 12.7], "optB88-vdW": [12.6, 12.5, 12.4], "RPBE": [11.9, 12.0, 12.0], "range": [1.1, 0.8, 0.7], "range_without_RPBE": [0.5, 0.3, 0.3]}}}, "in_rev-vdW-DF2": {"apart": {"Al(C2H5)(CH3O)*": "Al to 4 Al and 1 Ta; O to 1 Al", "Al(C2H5)*": "Al to 3 Al and 1 Ta", "CH3O*": "O to 2 Al"}, "along_the_path": {"before": {"eV_against_the_top_on_the_structures_mesh": -0.58, "parting_Al1–O13_Å": 1.87, "bonded": "Al to 4 Al and 1 Ta; O to 1 Al"}, "top": {"eV_against_the_top_on_the_structures_mesh": 0.0, "parting_Al1–O13_Å": 3.23, "bonded": "Al to 3 Al and 1 Ta; O to 2 Al"}, "after": {"eV_against_the_top_on_the_structures_mesh": -0.02, "parting_Al1–O13_Å": 3.76, "bonded": "Al to 5 Al; O to 2 Al"}}, "at_the_top": {"bonds_to_the_slab_Å": {"Al1–Al(s)": [2.58, 2.62, 2.64], "Al1–Ta(s)": [3.0], "O13–Al(s)": [1.91, 1.93]}, "own_bonds_Å": {"Al1–C2": 2.0, "C2–C5": 1.53, "C9–O13": 1.44}, "bader_charge_e": "not given, as its basins were doubtful", "work_function_eV": {"clean": 4.01, "with_it": 3.73}, "d_band_centre_of_the_bonded_atoms_when_clean_eV": 0.47, "largest_move_of_a_slab_atom_Å": 0.24, "wavenumbers_cm-1": "24 45 63 67 80 103 131 174 211 214 234 272 318 356 564 591 897 929 963 988 1122 1147 1149 1211 1359 1394 1410 1430 1435 1442 1449 2907 2911 2914 2956 2970 2983 2984 2996", "structure_Å": "Al1 0.00 0.00 1.17; C2 0.31 0.21 3.13; H3 0.54 -0.79 3.54; H4 -0.69 0.48 3.53; C5 1.36 1.24 3.58; H6 1.13 2.25 3.20; H7 2.36 0.97 3.21; H8 1.42 1.30 4.68; C9 -1.96 3.58 2.47; H10 -1.94 3.07 3.45; H11 -2.88 4.18 2.38; H12 -1.09 4.25 2.39; O13 -1.91 2.59 1.43; Ta(s) -1.81 0.06 -1.21; Al(s) 0.93 0.06 -1.28; Al(s) -0.51 -2.23 -0.01; Al(s) -0.52 2.36 0.11; Al(s) -3.24 2.22 0.11"}}, "notes": ["In rev-vdW-DF2, r²SCAN+rVV10, optB88-vdW the top lies below the reactants or the products, so the barrier is only the rise to the higher of those."], "doubts": ["Some of these results are doubtful; see the notes after them."], "notes_on_the_results": {"doubts": ["On a rigid slab the saddle has no imaginary mode, so its lowest one is left out of the rates."]}, "run_times": ["a search for a fragment's poses with the learned potential PET-MAD (97 atoms): 664 s on 16 vCPUs (AMD EPYC).", "a search for a step's saddles with the learned potential PET-MAD (97 atoms): 946 s on 16 vCPUs (AMD EPYC).", "rev-vdW-DF2 search for a saddle and its ends in our DFT code, with the learned potential PET-MAD choosing the steps, 2 runs (97 atoms): 1,270 to 2,161 s each on 16 vCPUs (Intel Xeon).", "rev-vdW-DF2 relaxation of a slab in our DFT code (84 atoms): 35 s on 16 vCPUs (AMD EPYC).", "rev-vdW-DF2 single point on a slab in our DFT code, with a search for lower electronic states, 3 runs (84 to 97 atoms): 17 to 1,041 s each on 16 vCPUs (AMD EPYC, Intel Xeon).", "r²SCAN+rVV10 single point on a slab in our DFT code, with a search for lower electronic states, 2 runs (84 to 97 atoms): 101 to 155 s each on 16 vCPUs (AMD EPYC).", "optB88-vdW single point on a slab in our DFT code, with a search for lower electronic states, 2 runs (84 to 97 atoms): 38 to 68 s each on 16 vCPUs (AMD EPYC).", "RPBE single point on a slab in our DFT code, with a search for lower electronic states, 2 runs (84 to 97 atoms): 43 to 66 s each on 16 vCPUs (AMD EPYC, Intel Xeon).", "searches for saddles and their ends with a learned potential, and not DFT (97 atoms): 26 s on one shared H100.", "rev-vdW-DF2 force constants of an adsorbate by finite differences in our DFT code, 3 runs (97 atoms): 465 to 1,354 s each on 16 vCPUs (AMD EPYC, Intel Xeon)."]}